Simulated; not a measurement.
{"formula": "ZrNb2Fe9", "space_group": "R-3m", "property": "magnetocrystalline anisotropy and orbital moments", "method": {"name": "r²SCAN with spin–orbit coupling, in the projected form, by second variation, summed by tetrahedra, without the spins' canting", "program": "dft", "known_error": "On 20 ferromagnetic metals in our tests, given their measured structures and orders, it had the measured easy direction for 16 and the anisotropy constant within a factor of two for 10, but another order can reverse its sign. r²SCAN has no unique form for spins that can tilt. On 60 random magnets with small cells, in the DFT code but with smearing, older PAW data and coarser k-meshes, the spin–orbit part in its multicollinear form, which we trust less, differed from the projected form's by a median of 21%, and had the other sign for 6."}, "notes": ["The anisotropy field is 2K/M, the magnetic hardness is √(K/μ₀M²), and the bound on the energy product is for a coercivity as large as that field.", "The anisotropy is for 0 K, and includes the dipolar energy. We haven't tested the orbital moments against measurements.", "An element's sites are numbered as they come in the structure.", "The remaining notes are on the crystal's structure and ground state.", "r²SCAN puts the magnetic metals Cr, Fe and Co too low in energy beside many of their compounds, so one that has been made can seem unstable, most of all where that element is among its competing phases.", "r²SCAN can give a metal moments that are too large, or that the real one lacks, and can choose the wrong order."], "caution": "Some of these results are doubtful; see the notes after them.", "structure": {"cell": {"a": 4.892, "c": 23.668}, "sites": [["Zr", "3a", 0, 0, 0], ["Nb", "6c", 0, 0, 0.1429], ["Fe", "3b", 0, 0, 0.5], ["Fe", "6c", 0, 0, 0.333], ["Fe", "18h", 0.1657, 0.8343, 0.2484]], "relaxed_in": "r²SCAN", "starting_structure": "a calculated one from the Alexandria database"}, "values": {"anisotropy_constant_MJ_per_m3": 0.24, "anisotropy_energy_meV_per_magnetic_atom": 0.027, "easy_axis": "c", "direction_is_clear_of_the_k_point_error": true, "anisotropy_field_T": 0.46, "magnetic_hardness_parameter": 0.41, "bound_on_the_energy_product_kJ_per_m3": 315, "spin_magnetisation_T": 1.32, "orbital_moments_μB": {"spins along c": {"Zr": -0.018, "Nb": -0.017, "Fe1": 0.047, "Fe2": 0.045, "Fe3": 0.044}, "spins along a": {"Zr": -0.013, "Nb": -0.018, "Fe1": 0.047, "Fe2": 0.045, "Fe3": 0.045}}}, "ground_state": {"method": "r²SCAN", "program": "dft", "energy_above_hull_meV_per_atom": 31, "magnetic_order": "ferrimagnetic"}, "notes_on_the_results": {"notes": ["Spin–orbit coupling is added to the collinear state by second variation. In r²SCAN the spin moments within atomic spheres are Zr −0.51, Nb −0.71, Fe1 2.37, Fe2 2.64, Fe3 2.49 μB. The magnetic atoms are taken to be those of Fe1, Fe2 and Fe3.", "The easy axis is c. Spins at right angles to it, along a, cost 0.0273 meV per magnetic atom more, so K = 0.241 MJ/m³, to within about 0.088 from the k-points and how they are summed.", "In meV per magnetic atom, the energy along a less that along c is made of −0.0108 from spin–orbit coupling in second variation with smearing, +0.0199 from removing the smearing and +0.0182 from the dipolar fields between the atoms (without a sample's shape). Half the change in each element's spin–orbit energy is Zr +0.0064, Nb +0.0327, Fe −0.0478. That splits what two elements cause together equally between them, and would add up to the first part if second order were exact. The shares leave out what removing the smearing adds, so they are at best a rough guide to which element causes the anisotropy.", "Orbital moments are means over a site's atoms, projected on orthogonalised (Löwdin) atomic orbitals, in second variation, and positive where parallel to the atom's spin.", "The elements' parts nearly cancel, so second variation may be far off a self-consistent result.", "The dipolar part is summed over the spin density of the run without spin–orbit coupling. It leaves out each atom's field on itself, taking an atom to be all the points that lie nearest to it. With touching spheres as the atoms, it would be +0.0192 meV per magnetic atom, in place of +0.0182.", "In its projected form, r²SCAN sees the spin density only along the direction that is being tested, so a tilt of the spins away from that direction has no exchange field. Symmetry lets the spins cant when they lie along some of these directions. The projected form leaves out the energy of that canting, which can exceed the whole anisotropy, and reverse its sign.", "The finest k-mesh has 6,912 points. The directions' energies are summed on it by tetrahedra, which have no smearing but converge more slowly with the k-mesh. The density, the spin and orbital moments and the elements' shares have a Gaussian smearing of 0.1 eV. The PAW data and the cutoff, of 561 eV, are the defaults of the DFT code."]}, "run_times": {"this_property": ["r²SCAN single point (12 atoms, 256 k-points, spin-polarised): 34 s on 4 vCPUs (Intel Xeon).", "NumPy and SciPy, dipolar sum over the spin density: 7 s on 4 vCPUs (Intel Xeon).", "r²SCAN single point with force-theorem magnetic anisotropy, continued from the converged state, 2 runs (12 atoms, 256 k-points, spin-polarised): 6.0 min (2,048-point k-mesh for the non-self-consistent bands) and 12 min (6,912-point k-mesh for the non-self-consistent bands) on 4 vCPUs (Intel Xeon).", "Together these used 76 vCPU-minutes."]}}